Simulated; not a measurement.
{"formula": "Cr2(CN2)3", "space_group": "R-3c", "property": "electronic permittivity and Born charges", "method": {"name": "HSE06 perturbation theory, with the ions held, on the structure from r²SCAN, in its magnetic order", "program": "dft", "known_error": "In our tests of HSE06 on 15 magnetic insulators, beside four in which it gave no value or didn't finish, the electronic permittivity was typically 6% from the measured one, and no crystal's mean error was much over 10%, except in two compounds of Eu, whose values were 20 and 51% too high."}, "notes": ["The indices and the reflectance, at normal incidence, hold well below the gap and above the vibrations, and the polarisability is by Clausius and Mossotti's relation. A single permittivity is a mean over directions, and the single index and the reflectance follow from the mean electronic permittivity. The principal indices are listed lowest first, and the birefringence is their spread.", "Tensors have x along a and y in the plane of a and b, and a Born tensor is that of the atom at its site's listed position, with a row for each direction of the field.", "The structure's stability wasn't tested in HSE06.", "The remaining notes are on the crystal's structure and ground state.", "r²SCAN can choose the wrong magnetic order, or give one to a crystal that really has none."], "caution": "Some of these results are doubtful; see the notes after them.", "structure": {"cell": {"a": 5.497, "c": 27.957}, "sites": [["Cr", "12c", 0, 0, 0.1652], ["C", "18e", 0.3165, 0, 0.25], ["N", "36f", 0.0018, 0.3811, 0.5405]], "relaxed_in": "r²SCAN", "starting_structure": "a calculated one from the Materials Project"}, "values": {"electronic_permittivity": 5.59, "refractive_index": 2.37, "principal_refractive_indices": [1.96, 1.96, 3.017], "birefringence": 1.058, "reflectance_below_the_gap": 0.165, "electronic_polarisability_Å3_per_formula_unit": 17.6, "electronic_permittivity_tensor": [[3.84, 0, 0], [0, 3.84, 0], [0, 0, 9.1]], "born_charges_e": [{"site": "Cr", "mean": 3.75, "tensor": [[2.93, 0.07, 0], [-0.07, 2.93, 0], [0, 0, 5.39]]}, {"site": "C", "mean": 2.1, "tensor": [[-0.01, 0, 0], [0, 0.45, -1.63], [0, -0.94, 5.87]]}, {"site": "N", "mean": -2.3, "tensor": [[-1.19, -0.33, -0.09], [-0.28, -0.99, 1.23], [-0.45, 1.08, -4.73]]}]}, "ground_state": {"method": "r²SCAN", "program": "dft", "energy_above_hull_meV_per_atom": 51, "magnetic_order": "ferromagnetic"}, "notes_on_the_results": {"notes": ["The field's k-mesh was a little too coarse. So HSE06's response is corrected by half of the change that PBEsol+U shows from that mesh to a converged one, since HSE06's electronic permittivity changed by about that share in our tests. Uncorrected, the mean electronic permittivity is 5.54.", "The remaining notes are on the crystal's structure and ground state.", "Without a U, the gap in r²SCAN of a compound with moments on an open d shell can be several times too narrow."]}, "run_times": {"this_property": ["HSE06 single point (22 atoms, 25 k-points, spin-polarised): 29 s on 16 vCPUs (AMD EPYC).", "HSE06 DFPT permittivity and Born charges with their ground state (22 atoms, 25 k-points, spin-polarised): 12 min on 32 vCPUs (AMD EPYC).", "PBEsol+U single point, 2 runs (22 atoms, spin-polarised): 11 s (49 k-points) and 18 s (196 k-points) on 4 vCPUs (AMD EPYC).", "PBEsol+U single point with band energies, 4 runs (22 atoms, 196 k-points, spin-polarised): from 11 s (bands at 38 k-points) to 23 s (bands at 37 k-points) on 16 vCPUs (AMD EPYC), summing to 60 s.", "PBEsol+U DFPT permittivity and Born charges with their ground state, 2 runs (22 atoms, spin-polarised): 82 s (25 k-points) and 2.8 min (64 k-points, 256-point k-mesh for the field's response in a reduced basis) on 16 vCPUs (AMD EPYC).", "Together these used 7.7 vCPU-hours."]}}